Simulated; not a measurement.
{"material": "amorphous Ga₆₅Al₂₉Sn₆ oxide", "nominal_atomic_percent": {"Al": 11.46, "Ga": 25.69, "O": 60.47, "Sn": 2.37}, "how_its_cells_were_made": "The learned potential PET-MAD-S 1.6 cooled 6 melts of about 100 atoms (starting temperature 3100 to 3800 K) at 67 to 210 K/ps, with its pressure corrected to DFT's, to 45% of their starting temperature, and then to 300 K in a few ps. VASP, in r²SCAN+rVV10 without spin, then relaxed each glass's atoms and volume at 0 K. Springs kept the hot anions from pairing. So fast a quench leaves more disorder than a real glass has, and the composition may really crystallise or unmix.", "cell": "Number 3 of 6. One cell's values scatter about the glass's.", "atoms_in_the_cell": {"Al": 12, "Ga": 26, "O": 61, "Sn": 2}, "structure": {"method": "A learned potential's quench, last relaxed in r²SCAN+rVV10 by our DFT code.", "cubic_cell_side_angstrom": 10.37, "positions_angstrom": {"Al": [[5.91, 4.08, 4.66], [6.65, 0.29, 6.07], [4.9, 8.76, 1.56], [1.35, 0.46, 8.06], [9.76, 8.34, 9.62], [9.76, 1.68, 3.49], [7.81, 3.53, 7.03], [9.3, 4.63, 4.78], [0.43, 2.65, 5.94], [7.81, 8.44, 7.38], [0.14, 0.24, 0.63], [10.27, 3.32, 8.48]], "Ga": [[8.83, 9.12, 4.55], [0.68, 6.78, 4.03], [0.88, 3.45, 1.4], [6.73, 1.47, 3.11], [5.75, 4.36, 1.56], [6.63, 6.89, 3.44], [2.79, 8.14, 6.98], [1.22, 10.01, 5.05], [2.95, 2.88, 9.52], [4.36, 10.15, 4.55], [7.98, 9.35, 1.83], [2.88, 6.25, 1.66], [3.38, 4.01, 3.75], [2.48, 8.77, 10.15], [5.33, 9.02, 8.8], [8.95, 5.68, 1.6], [6.14, 6.24, 6.61], [5.48, 1.18, 0.34], [2.98, 4.88, 6.46], [4.97, 4.92, 8.74], [1.51, 5.72, 9.69], [8.26, 2.64, 0.96], [4.55, 1.52, 7.7], [0.06, 6.32, 7.26], [6.93, 6.85, 10.27], [3.77, 7.01, 4.2]], "O": [[8.26, 2.46, 2.85], [0.13, 1.08, 5.06], [1.1, 7.51, 9.87], [10.2, 5.98, 5.51], [3.75, 8.44, 5.39], [6.03, 1.09, 8.93], [4.15, 5.07, 2.36], [0.18, 5.07, 8.65], [8.9, 0.07, 3.24], [2.61, 0.46, 4.18], [8.48, 3.06, 8.76], [3.5, 8.65, 8.56], [4.82, 0.87, 6.06], [1.67, 9.66, 6.78], [6.46, 2.91, 0.63], [7.58, 4.11, 5.18], [0.25, 8.54, 4.55], [2.89, 1.18, 8.51], [2.2, 7.29, 3.07], [5.61, 5.88, 4.69], [8.3, 9.76, 6.13], [10.32, 3.3, 4.25], [7.99, 8.06, 3.3], [2.66, 5.53, 4.7], [6.79, 0.48, 1.55], [7.47, 7.27, 6.05], [4.77, 9.78, 0.04], [4.31, 3.69, 5.34], [6.44, 7.47, 8.62], [9.7, 5.76, 3.24], [9.53, 3.78, 6.63], [8.24, 9.49, 8.89], [7.38, 1.78, 6.78], [0.17, 1.71, 7.64], [6.58, 8.21, 1.09], [8.76, 6.74, 0.12], [1.37, 5.29, 1.19], [5.65, 3.07, 3.21], [3.81, 2.03, 0.68], [3.13, 4.87, 9.59], [1.82, 3.5, 6.69], [2.32, 2.99, 2.7], [0.58, 9.93, 9.33], [9.48, 4.0, 1.03], [5.04, 7.78, 3.09], [6.6, 4.72, 7.58], [4.4, 3.21, 8.34], [9.07, 1.24, 0.08], [5.74, 5.43, 10.34], [1.12, 2.9, 9.93], [1.88, 10.05, 1.03], [4.36, 10.22, 2.57], [7.13, 5.5, 2.26], [9.56, 9.12, 0.92], [4.38, 5.96, 7.24], [3.64, 7.66, 0.79], [0.48, 1.54, 1.98], [9.43, 7.66, 7.95], [6.15, 9.41, 7.21], [6.31, 0.14, 4.32], [1.91, 6.55, 7.15]], "Sn": [[8.11, 1.06, 8.63], [2.74, 1.04, 2.19]]}}, "density": {"method": "The volume that VASP's r²SCAN+rVV10 gave after the learned potential's quench.", "known_error": "It was 4% from the measured density (root mean square) in 45 oxide glasses and dense films.", "g_per_cm3": 4.99}, "thermal_conductivity": {"method": "Calculated by the harmonic theory of Allen and Feldman, in r²SCAN+rVV10 without spin, by our plane-wave PAW DFT code. That relaxed the cell's atoms again at its volume, to 0.003 eV/Å, and found its force constants by perturbation theory, at 500 eV and Γ. They were interpolated to 4×4×4 wavevectors, with the long-ranged forces of the Born charges. A mode's diffusivity sums its couplings to the others by the heat flux, and we gave that sum's delta function a Gaussian's standard deviation of 1.3 meV, which is four spacings of the lower half of the modes. The modes have Bose–Einstein statistics, and the structure is frozen at every temperature. Anharmonicity, the long free paths of sound waves, any electrons' heat and a film's interfaces are left out.", "known_error": "It usually reads low, and it failed its check on films. For about 55 bulk oxide glasses at room temperature, it gave a median 0.8 of the measured value, and 0.65 to 1.1 for eight in ten. About a quarter of those were measured as diffusivities, which we multiplied by our own heat capacities. For 19 oxide and nitride films the median was 0.8 too, but that range was 0.5 to 1.6, and it predicted the changes between one laboratory's films no better than assuming none. In–Zn and In–Ga–Zn oxides read 0.45 to 0.75, and no oxide of Hf or Zr could be checked. Other temperatures are nearly unchecked, and the cold values can be much lower still, as Si₃N₄'s was at 100 K.", "at_300_k_w_per_m_k": 1.0, "along_x_y_and_z_at_300_k_w_per_m_k": [1.02, 0.961, 1.03], "by_temperature_w_per_m_k": {"100 K": 0.485, "150 K": 0.685, "200 K": 0.828, "250 K": 0.93, "300 K": 1.0, "400 K": 1.1, "500 K": 1.15, "600 K": 1.18}}, "dielectric_response": {"method": "Perturbation theory in r²SCAN+rVV10 by our DFT code, on a shifted 2×2×2 mesh, with the ions' part from the harmonic modes at Γ. One soft mode can dominate that part in a cell.", "known_error": "These weren't themselves checked against measurements. In 356 oxide cells both constants were a median 2% above those of a method in VASP, whose static constant erred by about 25% against measured oxides. That one was 1.6 to 1.8 times too high for five of nine films with much La or Zr, and only 0.4 to 0.6 of the four highest measured constants, those of Nb₂O₅, SrTa₂O₆, LaLuO₃ and a bismuth borate.", "electronic_dielectric_constant": 3.51, "static_dielectric_constant": 13.2, "mean_born_charges_e": {"Al": 2.91, "Ga": 2.96, "O": -1.96, "Sn": 3.95}}, "notes_on_the_results": {"remarks": ["1 of the 6 melts showed Bragg peaks at first, and ended amorphous only when cooled again, faster."]}, "run_times": ["r²SCAN+rVV10 relaxation, perturbation theory with a field and Allen–Feldman sums in our DFT code (101 atoms): 464 s on 16 vCPUs (AMD EPYC)."]}